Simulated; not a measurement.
{"formula": "Cs2Hg2MnCl4", "space_group": "I4/mmm", "property": "band gap", "method": {"name": "HSE06, without phonons or spin–orbit coupling, but for the values that name the coupling", "program": "dft", "known_error": "We have no test on such magnets, and in our tests on 44 magnetic insulators of 3d metals HSE06 missed the measured gap by 0.7 eV on average."}, "notes": ["Whether the gap is direct is judged in the zone of the magnetic cell, which is twice as large as the crystal's primitive cell and folds its bands.", "That is with the moments along c, and is only an estimate, since a magnet's band edges may be other states in the two methods.", "The remaining notes are on the crystal's structure and ground state.", "r²SCAN+rVV10 can choose the wrong magnetic order, or give one to a crystal that really has none."], "structure": {"cell": {"a": 7.805, "c": 8.816}, "sites": [["Cs", "4d", 0, 0.5, 0.25], ["Hg", "4e", 0, 0, 0.327], ["Mn", "2a", 0, 0, 0], ["Cl", "8h", 0.2226, 0.2226, 0]], "relaxed_in": "r²SCAN+rVV10", "starting_structure": "a calculated one from the Alexandria database"}, "values": {"band_gap_eV": 2.33, "gap_type": "indirect", "least_direct_gap_eV": 2.47, "band_gap_with_spin_orbit_eV": 2.23}, "ground_state": {"method": "r²SCAN+rVV10", "program": "dft", "energy_above_hull_meV_per_atom": 86, "band_gap_eV": 1.47, "band_gap_with_spin_orbit_eV": 1.37, "magnetic_order": "antiferromagnetic"}, "notes_on_the_results": {"notes": ["The gap with spin–orbit coupling is HSE06's, less the 0.10 eV that the coupling takes from the gap in r²SCAN+rVV10 on this structure."]}, "run_times": {"this_property": ["HSE06 single point with band energies (18 atoms, 3×3×3 k-mesh, bands at 5 k-points, spin-polarised): 62 s on 16 vCPUs (Intel Xeon)."]}}